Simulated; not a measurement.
{"formula": "Ba2TiS4", "space_group": "Pnma", "property": "point defect", "of": {"defect": "Cl on S's site", "site": ["S", "4c", 0.0187, 0.25, 0.9067]}, "method": {"name": "r²SCAN+rVV10 supercell at one k-point, searched from several starting structures in PBEsol, corrected for its size, and set against HSE06's band edges", "program": "VASP 6.6.1, with our DFT code for the band edges and the permittivity, and pydefect 0.10.1 for the correction"}, "notes": ["The remaining notes are on the crystal's structure and ground state.", "The gap in r²SCAN+rVV10 is typically 20 to 30% too narrow, by our tests."], "caution": "Some of these results are doubtful; see the notes after them.", "values": {"host_band_gap_eV": 2.96, "stable_charges": [1, 0], "further_charges_may_be_stable": true, "transition_levels": [{"charges": "+1/0", "above_valence_band_eV": 2.25, "below_conduction_band_eV": 0.71, "kind": "electron localised at the defect"}], "formation_energy_with_fermi_level_at_valence_band_top_eV": {"+1": -0.9, "0": 1.35}, "formation_energy_with_fermi_level_in_mid_gap_eV": 0.57, "growth_for_these_energies": {"favours_the_defect": "most", "chemical_potentials_from_elements_at_0_K_eV": {"Cl": -2.79, "S": -1.5}, "in_equilibrium_with": ["solid Ba₃TiS₅ from the Materials Project", "solid BaCl₂ from the Materials Project", "solid BaTi₁₂S₁₆ (structure by analogy)"]}, "unpaired_electrons": {"+1": 0, "0": 1}, "capture_of_a_carrier": {"charge_before": 0, "captures": "hole", "zero_phonon_line_eV": 2.25, "relaxation_energy_eV": 0.5, "mean_phonon_energy_meV": 36, "huang_rhys_factor": 13.8, "classical_barrier_to_nonradiative_capture_eV": 1.51, "emission_peak_if_radiative_eV": 1.75, "emission_width_at_300_K_eV": 0.41}}, "structure": {"cell": {"a": 9.083, "b": 6.815, "c": 12.329}, "sites": [["Ba", "4c", 0.0246, 0.25, 0.1734], ["Ba", "4c", 0.367, 0.25, 0.9168], ["Ti", "4c", 0.2721, 0.25, 0.5737], ["S", "4c", 0.0187, 0.25, 0.9067], ["S", "4c", 0.1927, 0.25, 0.4009], ["S", "8d", 0.1672, 0.5096, 0.6503]], "relaxed_in": "r²SCAN+rVV10", "starting_structure": "a measured one from the Crystallography Open Database"}, "ground_state": {"method": "r²SCAN+rVV10", "program": "our DFT code", "energy_above_hull_meV_per_atom": 0, "magnetic_order": "none"}, "notes_on_the_results": {"notes": ["Charges from +1 to −1 were calculated, in a supercell of 56 atoms whose images lie 11.4 Å apart. There, at one mean-value k-point, away from Γ, VASP relaxed eleven defect structures with PBEsol, and then, with r²SCAN+rVV10, the best at each charge that the defect held. A relaxation stops, often at its first step in the second functional, once it is predicted to gain under 4 meV more in the first or 8 meV in the second, and that gain is counted. One that runs out of steps may have up to 50 meV left. The size correction (after Kumagai and Oba) uses a static permittivity of 12 to 20 by axis. Of three sites it is on the one that is lowest at a charge of +1, by 0.02 and 0.05 eV in PBEsol. Its other charges were started only there, and on another site its levels may differ.", "Aligned by the mean electrostatic potential, HSE06's valence-band top lies 0.33 eV below r²SCAN+rVV10's, and its conduction-band bottom 0.26 eV above r²SCAN+rVV10's, whose gap is 2.37 eV with the supercell's settings. Unless it is said below, a deep level stays put while those edges move, so its depth changes by that edge's shift.", "At the level (+1/0) the electron is localised on a single Ti (one with 1 Cl and 3 S neighbours). Its energy is taken from the orbital that it fills, in the distorted cell with that orbital empty, since r²SCAN would spread it out, and moves with the conduction-band bottom from r²SCAN to HSE06. It isn't known whether the defect can turn negative, since no starting structure put a second electron into the first one's distortion.", "At a charge of +1, it has 1 Ti at 2.33 Å and 2 Ba at 3.22 to 3.34 Å, where S had 1 Ti at 2.25 Å and 2 Ba at 3.17 to 3.29 Å. At a charge of 0 the defect has the localised electron. 81% of its orbital is on one Ti. The Ti's 3 bonds to S, of 2.20 Å, lengthen by between 0.05 and 0.08 Å, and its bond to Cl, of 2.33 Å, lengthens by 0.06 Å.", "At a charge of 0 the defect can capture a hole from the valence-band top, which frees 2.25 eV. The atoms then move, by 3.4 amu^½ Å in mass-weighted distance, and give 0.50 eV to phonons, so the emission peaks at 1.75 eV. Of that relaxation, 0.20 eV is the correction for the cell's size, mostly for the ions' polarisation beyond it. The motion and its forces are only those within the cell. By the forces that set off that motion, the phonons' mean energy is 36 meV, and so the Huang–Rhys factor is 14. That makes the band 0.32 eV wide at half its height in the cold, and 0.41 eV at 300 K. The two states' parabolas cross 1.5 eV up, which is the classical barrier to capture without light. Any error in HSE06's gap passes into these energies. Stiff modes rule the phonons' mean energy, so the Huang–Rhys factor is a lower bound. The hole is taken from its band's edge, though by this method it first traps itself in this crystal, by perhaps 0.19 eV, which would lower the zero-phonon line by as much. In our tests in GaN, this method's emission peaks were 0.15 to 0.9 eV too low.", "At a charge of −1 the extra electrons spread widely from each of the search's usual starting structures that settled in PBEsol, whose conduction band lies too low. So three distorted starting structures were relaxed again at a k-point where that band lies 0.13 eV higher. None gave a settled structure with those electrons localised in the gap. A DX centre isn't ruled out.", "Cl₂ is taken as no richer than at 1000 K and 1 bar, and all else is at 0 K. With the Fermi level less than 0.90 eV above the valence-band top its energy is below zero, so it would form until it had pushed the Fermi level back.", "Only the nearest neighbours are listed, so longer bonds may be left out. HSE06 often makes so wide a gap too narrow, by a few tenths of an eV or, in the widest, by over 2 eV, so levels may lie further from one edge or both than is given, and one just inside the true gap may be missed. The edges' error also passes into the formation energies of charged states, and of those with a shallow or localised carrier.", "The remaining notes are on the crystal's structure and ground state.", "Learned potentials relaxed some other structures of this formula and put them higher, and DFT didn't calculate them, so one may still be lower."], "on_the_method": {"known_error": "Twenty donors' levels were 0.15 eV from measured ones on average, but the seven deeper than 0.1 eV were 0.4 off and the worst 1.4; formation energies were 0.5 eV off for Schottky and Frenkel pairs, nearly all in halides, and a like calculation of neutral oxygen vacancies was 0.8 eV off."}}, "run_times": {"this_property": ["Our DFT code, r²SCAN single point (28 atoms, 18 k-points): 20 s on 4 vCPUs (AMD EPYC).", "Our DFT code, r²SCAN single point (28 atoms, 48 k-points): 13 s on 16 vCPUs (AMD EPYC).", "Our DFT code, r²SCAN single point with band energies, 2 runs (28 atoms, 18 k-points): 13 s (bands at 19 k-points) and 23 s (bands at 44 k-points) on 16 vCPUs (AMD EPYC).", "Our DFT code, HSE06 single point with band energies (28 atoms, 18 k-points, bands at 1 k-point): 3.7 min on 32 vCPUs (AMD EPYC).", "Our DFT code, r²SCAN single point with band energies (28 atoms, 32 k-points, bands at 4 k-points): 14 s on 16 vCPUs (AMD EPYC).", "Our DFT code, r²SCAN DFPT Γ-point phonons, permittivity and Born charges with their ground state (28 atoms, 24 k-points, further k-points of its own for the field's response): 1.8 min on 16 vCPUs (AMD EPYC).", "pydefect, finite-size charge corrections, 13 runs: 2 to 3 s each on 4 vCPUs (Intel Xeon), summing to 30 s.", "Its runs, timed or not, include those on the perfect crystal, and any on an element, but not those behind its hull of competing phases."]}}